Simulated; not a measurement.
{"formula": "AuGeAs2", "space_group": "I-42d", "property": "band gap", "method": {"name": "HSE06, without phonons or spin–orbit coupling, but for the values that name the coupling", "program": "dft", "known_error": "In our tests HSE06 closed several narrow gaps, of up to 0.3 eV, and an optical one of 0.75 eV. A zero can also be false where the real crystal has a lower symmetry."}, "structure": {"cell": {"a": 5.838, "c": 11.142}, "sites": [["Au", "4a", 0, 0, 0], ["Ge", "4b", 0, 0, 0.5], ["As", "8d", 0.256, 0.25, 0.125]], "relaxed_in": "r²SCAN", "starting_structure": "a calculated one from the Alexandria database"}, "values": {"band_gap_eV": 0.0, "band_gap_with_spin_orbit_eV": 0.0}, "ground_state": {"method": "r²SCAN", "program": "dft", "energy_above_hull_meV_per_atom": 129, "band_gap_eV": 0.0, "band_gap_with_spin_orbit_eV": 0.0, "magnetic_order": "none"}, "notes_on_the_results": {"notes": ["When HSE06 is made self-consistent with spin–orbit coupling, there is still no gap."]}, "run_times": {"this_property": ["HSE06 single point with band energies (8 atoms, 75 k-points, bands at 6 k-points): 25 s on 16 vCPUs (AMD EPYC).", "r²SCAN+SOC single point with band energies (8 atoms, 147 k-points, with a search for the band edges over many further k-points): 36 s on 16 vCPUs (AMD EPYC).", "HSE06+SOC single point with band energies (8 atoms, 75 k-points, bands at 4 k-points): 2.1 min on 32 vCPUs (AMD EPYC).", "Together these used 83 vCPU-minutes."]}}